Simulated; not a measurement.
{"formula": "Cs2CeTe3O12", "space_group": "R-3m", "property": "relaxed structure and formation energy", "method": {"name": "r²SCAN", "program": "our DFT code", "known_error": "On oxides and halides in our tests, it missed measured formation enthalpies by 0.07 eV per atom and volumes by 1% on average. Its competing phases and elements may have used any of our builds. Put on one zero, their energies agreed within 0.13 meV per atom in nine of ten, but about one magnetic run in fifty ended in another state."}, "notes": ["A learned potential took the relaxation's first steps, and DFT finished it. No distortion of lower symmetry was looked for, except any that an order of spins or orbitals brings, so the crystal may be unstable against one.", "The values with spin–orbit coupling rest on a further run, with no atom moved. All the others leave it out. In our tests on six compounds, our DFT code and VASP differed by 0.01 eV per atom on average in the coupling's effect on the formation energy.", "The hull is built from a list of measured and predicted phases of these elements, in the same method. Most of those were relaxed by a learned potential and then loosely by DFT, which in a few left the potential's cell as it was.", "A label such as O1 counts that element's sites, in the structure's order.", "The formation energy is relative to bcc Cs, fcc Ce, trigonal Te and O₂ molecules.", "Our list of phases has no other structure of this formula, so none was compared.", "The gap in r²SCAN is typically 20 to 30% too narrow, by our tests."], "values": {"formation_energy_eV_per_atom": -1.744, "energy_above_hull_meV_per_atom": 0, "cohesive_energy_eV_per_atom": 4.31, "band_gap_eV": 2.1, "gap_is_direct": false, "least_direct_gap_eV": 2.14, "density_g_per_cm3": 5.51, "volume_Å3_per_atom": 16.41, "magnetic_order": "none", "formation_energy_with_spin_orbit_eV_per_atom": -1.733, "band_gap_with_spin_orbit_eV": 2.08, "least_direct_gap_with_spin_orbit_eV": 2.1, "dimensions_of_bonding": 3, "is_polar": false, "nearest_neighbours_Å": {"Te–O": 1.88, "Ce–O": 2.22, "Cs–O": 3.22}, "neighbours": {"Cs": "15 O at 3.22 to 3.69 Å [3 more O at 4.14 Å]", "Ce": "6 O at 2.22 Å [CeO₆ octahedron, angles 86 to 94°]", "Te": "6 O (2 at 1.88 and 4 at 1.95 Å) [TeO₆ octahedron, angles 85 to 95°]", "O1": "2 Te at 1.95 Å (139° apart) and 2 Cs at 3.22 and 3.66 Å", "O2": "1 Te at 1.88 Å, 1 Ce at 2.22 Å and 3 Cs (1 at 3.35 and 2 at 3.69 Å)"}, "lowest_mixture_of_other_formulas": [{"formula": "CsTe2O6", "space_group": "R-3m", "share_of_atoms": 0.667, "formation_energy_eV_per_atom": -1.29, "structure_is_from": "the Materials Project"}, {"formula": "CeO2", "space_group": "Fm-3m", "share_of_atoms": 0.167, "formation_energy_eV_per_atom": -3.718, "structure_is_from": "the Materials Project"}, {"formula": "Cs2TeO4", "space_group": "Pnma", "share_of_atoms": 0.13, "formation_energy_eV_per_atom": -1.53, "structure_is_from": "the Materials Project"}, {"formula": "O2", "space_group": "C2/m", "share_of_atoms": 0.037, "formation_energy_eV_per_atom": -0.028, "structure_is_from": "the Materials Project"}], "energy_above_that_mixture_meV_per_atom": -65}, "structure": {"cell": {"a": 7.288, "c": 19.26}, "sites": [["Cs", "6c", 0, 0, 0.3808], ["Ce", "3a", 0, 0, 0], ["Te", "9d", 0.5, 0, 0.5], ["O", "18h", 0.1311, 0.8689, 0.1837], ["O", "18h", 0.1387, 0.8613, 0.9292]], "relaxed_in": "r²SCAN", "before_relaxation": {"source": "a guess, made by putting other elements into another crystal's structure, and relaxing or resizing it with learned potentials", "space_group": "R-3m", "cell": {"a": 7.291, "c": 19.182}, "sites": [["Cs", "6c", 0, 0, 0.3843], ["Ce", "3a", 0, 0, 0], ["Te", "9d", 0.5, 0, 0.5], ["O", "18h", 0.1311, 0.8689, 0.1825], ["O", "18h", 0.1401, 0.8599, 0.9296]]}}, "notes_on_the_results": {"notes": ["Through its 6 O, Ce shares corners with 6 Te. Through its 6 O, Te shares corners with 2 Ce and 4 Te (Te–O–Te 139°). That count leaves out Cs.", "The relaxed crystal is itself among the listed phases, one built by analogy with a form of Rb₂CeTe₃O₁₂.", "No moments survive from a start with parallel spins.", "The band gap is indirect, from the zone-boundary point k = (0, 0.5, 1) to the zone-boundary point k = (0, 0, 1.5). The least direct gap lies at the zone-boundary point k = (0, 0, 1.5). Here k is in the reciprocal axes of the conventional cell."]}, "run_times": {"relaxation_and_ground_state": ["The learned potential PET-MAD, first guess at the structure, which DFT may not use (18 atoms): 11 s on 4 vCPUs (AMD EPYC).", "Our DFT code, r²SCAN single point, 3 runs (18 atoms): from 10 s (25 k-points) to 21 s (5×5×5 k-mesh) on 4 vCPUs (Intel Xeon), summing to 49 s.", "Our DFT code, r²SCAN relaxation (18 atoms, 50 k-points, 6 steps): 7 s on 16 vCPUs (AMD EPYC).", "Our DFT code, r²SCAN single point with band energies, 2 runs (18 atoms, 50 k-points): 10 s (bands at 8 k-points) and 24 s (bands at 34 k-points) on 4 vCPUs.", "Our DFT code, r²SCAN+SOC single point with band energies (18 atoms, 25 k-points, bands at 7 k-points): 9 s on 16 vCPUs (AMD EPYC).", "Together these used 11 vCPU-minutes."]}}